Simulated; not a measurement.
{"material": "amorphous Sb₃₂Ge₁₃Te₅₅", "nominal_atomic_percent": {"Ge": 13.0, "Sb": 32.0, "Te": 55.0}, "how_its_cells_were_made": "A learned potential (a NEP) cooled 6 melts of about 100 atoms (starting temperature 1200 K) at 0.7 to 6.3 K/ps, under 0.3 GPa, and another, PET-MAD, annealed them. VASP, in r²SCAN+rVV10 without spin, then relaxed each glass's atoms and volume at 0 K. The melts were cooled under a load, which was chosen to bring six trial glasses near their measured densities. So fast a quench leaves more disorder than a real glass has, and the composition may really crystallise or unmix.", "cell": "Number 3 of 6. One cell's values scatter about the glass's.", "atoms_in_the_cell": {"Ge": 13, "Sb": 32, "Te": 55}, "structure": {"method": "A learned potential's quench, last relaxed in r²SCAN+rVV10 by our DFT code.", "cubic_cell_side_angstrom": 15.081, "positions_angstrom": {"Ge": [[9.31, 13.91, 9.21], [14.23, 7.06, 10.5], [13.09, 0.27, 6.68], [9.82, 12.96, 0.47], [10.07, 3.45, 1.01], [9.03, 10.71, 3.46], [7.86, 6.15, 1.1], [11.68, 11.16, 9.64], [7.67, 5.62, 11.67], [12.32, 0.95, 9.04], [4.47, 11.11, 10.96], [10.39, 9.67, 0.44], [1.63, 14.25, 12.31]], "Sb": [[3.75, 2.56, 10.5], [8.58, 14.97, 14.18], [12.65, 4.13, 11.65], [4.46, 6.33, 9.28], [0.13, 10.68, 12.22], [10.75, 1.99, 12.36], [1.37, 8.77, 10.48], [0.44, 5.85, 6.51], [1.29, 9.37, 4.28], [12.87, 0.14, 11.63], [1.71, 5.24, 13.02], [12.48, 3.86, 5.31], [8.72, 2.81, 3.31], [5.15, 10.59, 4.35], [14.94, 13.48, 5.84], [3.49, 0.69, 6.13], [3.48, 9.6, 0.69], [7.6, 7.44, 5.71], [1.53, 1.8, 15.06], [13.58, 7.97, 14.52], [11.68, 5.57, 1.65], [6.92, 2.92, 7.99], [7.05, 11.84, 11.43], [8.13, 10.92, 7.4], [7.31, 8.25, 12.64], [0.32, 2.12, 8.93], [0.81, 5.65, 2.5], [0.95, 10.54, 8.26], [10.42, 7.25, 8.54], [5.55, 2.41, 0.71], [12.93, 11.85, 2.58], [2.05, 13.31, 2.13]], "Te": [[3.05, 13.03, 5.09], [13.46, 11.12, 5.29], [10.73, 12.67, 7.38], [9.34, 9.49, 9.91], [5.81, 9.1, 7.16], [6.3, 4.25, 2.81], [1.3, 4.77, 9.16], [4.66, 8.56, 11.51], [11.59, 1.55, 0.01], [10.37, 6.03, 11.23], [12.74, 8.86, 11.96], [7.25, 6.01, 9.02], [4.24, 3.79, 7.75], [10.39, 12.99, 11.38], [3.29, 7.79, 2.92], [15.04, 2.01, 6.04], [10.53, 13.42, 2.96], [9.92, 9.08, 5.96], [14.93, 2.14, 12.04], [4.85, 11.89, 1.73], [5.79, 7.29, 14.85], [11.59, 9.24, 2.67], [2.67, 0.17, 8.82], [1.35, 7.91, 13.9], [14.61, 14.49, 3.25], [0.8, 10.63, 1.51], [13.65, 3.6, 2.72], [3.56, 11.62, 8.54], [0.31, 14.09, 14.7], [2.93, 11.89, 12.92], [10.17, 7.36, 14.43], [2.25, 4.56, 4.67], [6.28, 0.65, 6.23], [11.8, 11.61, 14.38], [2.98, 4.48, 0.33], [14.27, 7.49, 4.09], [6.75, 13.39, 9.07], [12.63, 3.55, 8.82], [7.36, 0.33, 1.64], [13.15, 8.06, 8.24], [13.65, 5.17, 14.52], [7.05, 8.58, 3.18], [10.03, 5.22, 4.35], [7.24, 12.4, 4.85], [6.24, 13.52, 13.52], [11.12, 1.42, 5.33], [9.72, 1.35, 9.03], [2.3, 7.93, 6.83], [14.61, 12.45, 10.08], [6.51, 1.93, 10.62], [3.6, 1.0, 13.24], [8.23, 4.07, 14.33], [8.09, 10.94, 0.68], [4.46, 5.13, 11.95], [3.3, 1.17, 2.19]]}}, "density": {"method": "The volume that VASP's r²SCAN+rVV10 gave after the learned potential's quench.", "known_error": "It was about 4% under the measured density in 32 chalcogenide glasses and films.", "g_per_cm3": 5.74}, "thermal_conductivity": {"method": "Calculated by the harmonic theory of Allen and Feldman, in r²SCAN+rVV10 without spin, by our plane-wave PAW DFT code. That relaxed the cell's atoms again at its volume, to 0.003 eV/Å, and found its force constants by perturbation theory, at 300 eV and Γ. They were interpolated to 4×4×4 wavevectors. The long-ranged forces of the Born charges are left out in this cell, and the levels there are smeared by 0.05 eV. A mode's diffusivity sums its couplings to the others by the heat flux, and we gave that sum's delta function a Gaussian's standard deviation of 0.29 meV, which is four spacings of the lower half of the modes. The modes have Bose–Einstein statistics, and the structure is frozen at every temperature. Anharmonicity, the long free paths of sound waves, any electrons' heat and a film's interfaces are left out.", "known_error": "It usually reads low, and it failed its check on changes. For about 35 chalcogenide glasses and films at room temperature, it gave a median of about 0.75 of the measured value, and 0.6 to 1.15 for eight in ten. Most bulk selenides read about 0.7, as did Ge₂Sb₂Te₅, the best-measured film, while one laboratory's films and two Te-rich glasses mostly read high. It followed the changes among bulk Ge–Ga–Se glasses, but among like tellurides it did worse than assuming none. Other temperatures are unchecked, and many such glasses soften or crystallise below 600 K.", "at_300_k_w_per_m_k": 0.151, "along_x_y_and_z_at_300_k_w_per_m_k": [0.163, 0.144, 0.147], "by_temperature_w_per_m_k": {"100 K": 0.142, "150 K": 0.147, "200 K": 0.15, "250 K": 0.151, "300 K": 0.151, "400 K": 0.152, "500 K": 0.152, "600 K": 0.152}, "notes_on_the_results": {"cautions": ["It had an imaginary mode of 3.4 cm⁻¹ at Γ, and was pushed along that and relaxed again.", "Its response to a field was very uneven, or off by over 10% by the program's estimate, so it was run again without the field."]}}, "notes_on_the_results": {"remarks": ["5 of the 6 melts showed Bragg peaks at first, and ended amorphous only when cooled again, faster."]}, "run_times": ["r²SCAN+rVV10 relaxation, perturbation theory with a field and Allen–Feldman sums in our DFT code (100 atoms): 5,953 s on 16 vCPUs (AMD EPYC).", "r²SCAN+rVV10 relaxation, perturbation theory and Allen–Feldman sums in our DFT code (100 atoms): 2,973 s on 16 vCPUs (AMD EPYC)."]}